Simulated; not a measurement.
{"formula": "K2MgCl3F", "space_group": "Immm", "property": "relaxed structure and formation energy", "method": {"name": "r²SCAN", "program": "dft", "known_error": "On oxides and halides in our tests, it missed measured formation enthalpies by 0.07 eV per atom and volumes by 1% on average. Its competing phases and elements may have used any of our builds. Put on one zero, their energies agreed within 0.13 meV per atom in nine of ten, but about one magnetic run in fifty ended in another state."}, "notes": ["A learned potential took the relaxation's first steps, and DFT finished it. No distortion of lower symmetry was looked for, except any that an order of spins or orbitals brings, so the crystal may be unstable against one.", "The hull is built from a list of measured and predicted phases of these elements, in the same method. Most of those were relaxed by a learned potential and then loosely by DFT, which in a few left the potential's cell as it was.", "A label such as Cl1 counts that element's sites, in the structure's order.", "The formation energy is relative to bcc K, hcp Mg, Cl₂ molecules and F₂ molecules.", "Our list of phases has no other structure of this formula, so none was compared.", "The gap of a halide in r²SCAN is typically 25 to 35% too narrow, by our tests."], "values": {"formation_energy_eV_per_atom": -2.544, "energy_above_hull_meV_per_atom": 37, "cohesive_energy_eV_per_atom": 3.71, "band_gap_eV": 6.0, "gap_is_direct": true, "least_direct_gap_eV": 6.0, "density_g_per_cm3": 2.35, "volume_Å3_per_atom": 22.97, "magnetic_order": "none", "dimensions_of_bonding": 3, "is_polar": false, "nearest_neighbours_Å": {"Mg–F": 1.97, "Mg–Cl": 2.51, "K–Cl": 3.12}, "neighbours": {"K": "7 Cl (2 at 3.12, 1 at 3.13 and 4 at 3.20 Å) and 2 F at 3.48 Å", "Mg": "2 F at 1.97 Å (180° apart) and 4 Cl (2 at 2.51 and 2 at 2.57 Å) [MgF₂Cl₄ octahedron]", "Cl1": "2 Mg at 2.51 Å (180° apart) and 4 K at 3.12 Å", "Cl2": "1 Mg at 2.57 Å and 5 K (1 at 3.13 and 4 at 3.20 Å)", "F": "2 Mg at 1.97 Å (180° apart) and 4 K at 3.48 Å"}, "shortest_distances_of_other_pairs_Å": {"K–K": 3.95, "Mg–Mg": 3.95}, "lowest_mixture_of_other_formulas": [{"formula": "K4MgCl6", "space_group": "R-3c", "share_of_atoms": 0.786, "formation_energy_eV_per_atom": -2.238, "structure_is_from": "Alexandria"}, {"formula": "MgF2", "space_group": "P4_2/mnm", "share_of_atoms": 0.214, "formation_energy_eV_per_atom": -3.835, "structure_is_from": "the Materials Project"}], "energy_above_that_mixture_meV_per_atom": 37}, "structure": {"cell": {"a": 3.945, "b": 5.024, "c": 16.225}, "sites": [["K", "4i", 0, 0, 0.3514], ["Mg", "2a", 0, 0, 0], ["Cl", "2d", 0.5, 0, 0.5], ["Cl", "4i", 0, 0, 0.1583], ["F", "2b", 0, 0.5, 0.5]], "relaxed_in": "r²SCAN", "before_relaxation": {"source": "a calculated one from the Alexandria database", "space_group": "Immm", "cell": {"a": 3.998, "b": 5.093, "c": 16.423}, "sites": [["K", "4i", 0, 0, 0.3517], ["Mg", "2a", 0, 0, 0], ["Cl", "2d", 0.5, 0, 0.5], ["Cl", "4i", 0, 0, 0.1581], ["F", "2b", 0, 0.5, 0.5]]}}, "notes_on_the_results": {"notes": ["Through its 4 Cl and 2 F, Mg shares corners with 4 Mg (Mg–F/Cl–Mg 180°). That count leaves out K.", "No moments survive from a start with parallel spins.", "The band gap is direct, at Γ."]}, "run_times": {"relaxation_and_ground_state": ["The learned potential PET-MAD, first guess at the structure, which DFT may not use (7 atoms): 12 s on 4 vCPUs (AMD EPYC).", "r²SCAN single point, 2 runs (7 atoms): 9 s (240 k-points) and 13 s (64 k-points, spin-polarised) on 4 vCPUs (Intel Xeon).", "r²SCAN relaxation (7 atoms, 64 k-points, 4 steps): 7 s on 4 vCPUs (Intel Xeon).", "r²SCAN single point with band energies, 2 runs (7 atoms, 64 k-points): 6 s (bands at 4 k-points) and 12 s (bands at 78 k-points) on 4 vCPUs (Intel Xeon).", "Together these used 3.9 vCPU-minutes."]}}